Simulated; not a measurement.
{"material": "amorphous La₀.₆Ca₀.₄O₁.₃ on Ge", "family": "amorphous insulators on silicon, germanium and other cubic channels", "design": {"channel": "Ge", "host": "La", "guest": "Ca", "share": 0.4, "nitrogen": 0}, "what": "one cell of amorphous La₀.₆Ca₀.₄O₁.₃", "formula": "Ca17La26O56", "method": "Quenched from the melt with the learned potential PET-MAD, which also gave the vibrations, and relaxed with its cell in r²SCAN (our DFT code). The gap with vibrations is from one snapshot, so its difference from the gap at rest is noisy. A gap is at Γ. It passes over one filled level for every 20 anions, and up to as many empty ones that are spread over fewer than ten atoms. The optical permittivity is from r²SCAN in VASP.", "check_against_measurements": {"summary": "This method failed its check, against internal photoemission from one group on 12 channels and photoemission from seven groups on silicon. Between channels, a change in the insulator's conduction edge over the channel's valence edge was 0.68 eV off (root mean square), where 0.5 was allowed and predicting no change gives 0.70. A change of insulator was 0.69 eV off for electrons, against 0.64, and 0.87 for holes, against 0.92. Without silica, both were about twice as far off as predicting no change. Against internal photoemission, the conduction edges of insulators other than silica lay 0.5 eV too low on silicon, on average, and 0.5 eV too high on germanium. Barriers for holes were 0.7 eV too high on average, and Al₂O₃'s and HfO₂'s on silicon 0.9 to 2.3 eV too high. Nine of the alloy channels weren't compared, SiGe among them. The channel's gap, which the barrier for electrons subtracts, is unchecked, as are the density, the permittivity and the bonds.", "properties": {}}, "caveats": ["By our own rule, a cell is partly crystallised if its cations' strongest Bragg peak is over half a perfect crystal's. Glassy ones have 0.15 to 0.4 of it, and some lie between.", "The hybrid's gaps of these glasses can miss those of real films by about 2 eV either way. Silica's is 9.9 eV against a measured 8.9 (Afanas'ev and Stesmans, 2000)."], "quench_ps": 13.8, "partly_crystallised": false, "density_g_cm3": 4.736, "optical_permittivity_zz": 3.701, "gap_ev": {"r2scan": 3.297, "hse06": 4.22, "dielectric_dependent_pbe0": 5.117, "dielectric_dependent_pbe0_with_vibrations": 5.045}, "cations": {"Ca": {"anions_around": 5.412, "median_bond_angstrom": 2.361}, "La": {"anions_around": 6.0, "median_bond_angstrom": 2.452}}, "largest_force_left_ev_angstrom": 0.053, "structure_from_learned_potential": {"lattice_angstrom": [[12.344, 0.0, 0.0], [0.0, 12.344, 0.0], [0.0, 0.0, 12.344]], "sites_fractional": [["Ca", 0.8001, 0.6629, 0.3655], ["Ca", 0.742, 0.8443, 0.8732], ["Ca", 0.0766, 0.5417, 0.9073], ["La", 0.9026, 0.1476, 0.5842], ["La", 0.6347, 0.6991, 0.137], ["O", 0.6705, 0.5325, 0.5579], ["O", 0.0343, 0.2297, 0.8005], ["Ca", 0.8905, 0.0673, 0.8375], ["O", 0.6907, 0.7368, 0.722], ["O", 0.4196, 0.523, 0.5343], ["O", 0.3922, 0.442, 0.3185], ["O", 0.0987, 0.5814, 0.0935], ["O", 0.2924, 0.2829, 0.6296], ["Ca", 0.2587, 0.3175, 0.236], ["O", 0.7856, 0.7965, 0.2102], ["O", 0.1427, 0.4481, 0.3294], ["O", 0.81, 0.3012, 0.5078], ["O", 0.3679, 0.7603, 0.884], ["La", 0.0624, 0.6617, 0.5808], ["O", 0.0635, 0.2893, 0.5376], ["La", 0.225, 0.6012, 0.2194], ["O", 0.9917, 0.5105, 0.7291], ["Ca", 0.4286, 0.8483, 0.0279], ["O", 0.5964, 0.8013, 0.9767], ["La", 0.1173, 0.3764, 0.7039], ["O", 0.5102, 0.5706, 0.0566], ["La", 0.3347, 0.6011, 0.683], ["La", 0.6768, 0.3474, 0.6401], ["O", 0.5236, 0.2337, 0.7188], ["O", 0.7121, 0.7939, 0.4661], ["La", 0.8709, 0.3401, 0.8744], ["O", 0.5693, 0.06, 0.3506], ["O", 0.015, 0.3872, 0.9838], ["La", 0.4353, 0.1719, 0.5712], ["O", 0.6393, 0.3162, 0.2378], ["La", 0.1789, 0.9069, 0.0762], ["La", 0.8158, 0.6001, 0.6773], ["La", 0.0877, 0.21, 0.9974], ["O", 0.7825, 0.0467, 0.4909], ["O", 0.2414, 0.4826, 0.8249], ["La", 0.3425, 0.5884, 0.9694], ["O", 0.5992, 0.105, 0.9748], ["O", 0.5638, 0.2885, 0.49], ["La", 0.1728, 0.1343, 0.5022], ["Ca", 0.4126, 0.0885, 0.2708], ["Ca", 0.0259, 0.4246, 0.1651], ["La", 0.7224, 0.1861, 0.0868], ["O", 0.44, 0.7551, 0.6596], ["La", 0.418, 0.1534, 0.9986], ["O", 0.909, 0.5469, 0.2522], ["O", 0.2677, 0.2081, 0.8933], ["Ca", 0.3827, 0.3467, 0.81], ["O", 0.184, 0.9431, 0.8794], ["O", 0.0399, 0.8205, 0.1512], ["O", 0.2981, 0.0356, 0.6337], ["O", 0.7381, 0.3589, 0.0156], ["O", 0.9737, 0.6865, 0.9137], ["La", 0.979, 0.1453, 0.2551], ["La", 0.4836, 0.4016, 0.1513], ["La", 0.177, 0.0923, 0.7696], ["O", 0.7878, 0.2193, 0.7404], ["O", 0.8967, 0.9123, 0.9365], ["O", 0.7472, 0.9817, 0.7597], ["O", 0.4005, 0.2304, 0.162], ["O", 0.1062, 0.2614, 0.1712], ["Ca", 0.5877, 0.706, 0.5646], ["La", 0.5589, 0.4692, 0.4132], ["Ca", 0.3107, 0.8597, 0.7386], ["La", 0.9538, 0.4148, 0.4184], ["O", 0.3561, 0.9985, 0.1083], ["O", 0.928, 0.764, 0.6633], ["O", 0.1783, 0.7401, 0.702], ["La", 0.0256, 0.8302, 0.8144], ["O", 0.1836, 0.52, 0.5815], ["O", 0.484, 0.3415, 0.9653], ["O", 0.7491, 0.5918, 0.052], ["O", 0.3083, 0.7345, 0.1149], ["O", 0.023, 0.0882, 0.4244], ["Ca", 0.767, 0.4476, 0.1866], ["Ca", 0.5319, 0.7237, 0.8164], ["Ca", 0.7187, 0.935, 0.3468], ["La", 0.6959, 0.1955, 0.3757], ["O", 0.6542, 0.5699, 0.2854], ["O", 0.9117, 0.5809, 0.4985], ["O", 0.0581, 0.0476, 0.1056], ["O", 0.0126, 0.02, 0.7007], ["O", 0.89, 0.3133, 0.2684], ["O", 0.8039, 0.0685, 0.2232], ["Ca", 0.6431, 0.1187, 0.8007], ["Ca", 0.8978, 0.937, 0.1157], ["O", 0.4702, 0.5425, 0.8171], ["Ca", 0.7873, 0.8851, 0.6094], ["La", 0.28, 0.4108, 0.4677], ["La", 0.6229, 0.4812, 0.9278], ["La", 0.9314, 0.6772, 0.1005], ["O", 0.3048, 0.1949, 0.3925], ["O", 0.743, 0.4571, 0.7833], ["O", 0.299, 0.4691, 0.1175], ["O", 0.8819, 0.1767, 0.9859]]}, "structure_after_r2scan": {"lattice_angstrom": [[12.402, -0.079, -0.024], [-0.079, 11.921, 1.01], [-0.024, 1.01, 12.391]], "sites_fractional": [["Ca", 0.7714, 0.6368, 0.3834], ["Ca", 0.8081, 0.7671, 0.8803], ["Ca", 0.0545, 0.5342, 0.9092], ["La", 0.8997, 0.0977, 0.6173], ["La", 0.6385, 0.7246, 0.1032], ["O", 0.681, 0.5035, 0.5236], ["O", 0.0418, 0.1831, 0.8563], ["Ca", 0.9334, 0.0179, 0.885], ["O", 0.7059, 0.691, 0.7407], ["O", 0.431, 0.5533, 0.514], ["O", 0.3723, 0.4679, 0.3016], ["O", 0.0704, 0.5894, 0.0825], ["O", 0.3185, 0.3688, 0.6596], ["Ca", 0.2538, 0.3228, 0.2554], ["O", 0.772, 0.7952, 0.2244], ["O", 0.128, 0.4443, 0.3172], ["O", 0.8291, 0.2751, 0.5228], ["O", 0.3756, 0.8301, 0.8427], ["La", 0.0657, 0.7178, 0.4669], ["O", 0.106, 0.3038, 0.5573], ["La", 0.2167, 0.6057, 0.2042], ["O", 0.9775, 0.4405, 0.7673], ["Ca", 0.4195, 0.8997, 0.992], ["O", 0.6294, 0.8538, 0.9266], ["La", 0.1293, 0.3563, 0.7322], ["O", 0.5114, 0.6163, 0.0128], ["La", 0.3237, 0.6295, 0.6403], ["La", 0.6984, 0.3145, 0.6489], ["O", 0.5573, 0.2001, 0.7551], ["O", 0.7006, 0.763, 0.4767], ["La", 0.8612, 0.2952, 0.8956], ["O", 0.59, 0.0741, 0.3063], ["O", 0.0059, 0.358, 0.0035], ["La", 0.4314, 0.2209, 0.6268], ["O", 0.609, 0.3211, 0.2543], ["La", 0.1385, 0.8837, 0.0742], ["La", 0.8643, 0.5827, 0.6802], ["La", 0.1206, 0.2075, 0.0255], ["O", 0.7687, 0.0233, 0.5033], ["O", 0.2241, 0.5307, 0.8156], ["La", 0.3331, 0.6394, 0.9369], ["O", 0.5407, 0.062, 0.0197], ["O", 0.57, 0.2654, 0.4943], ["La", 0.1706, 0.1281, 0.5213], ["Ca", 0.4706, 0.1945, 0.3386], ["Ca", 0.01, 0.4089, 0.1714], ["La", 0.6649, 0.1688, 0.123], ["O", 0.4615, 0.7734, 0.6295], ["La", 0.4026, 0.183, 0.0156], ["O", 0.882, 0.5287, 0.2688], ["O", 0.2631, 0.2519, 0.8828], ["Ca", 0.3745, 0.4078, 0.826], ["O", 0.1045, 0.9151, 0.8906], ["O", 0.0869, 0.7501, 0.2494], ["O", 0.3123, 0.0727, 0.6601], ["O", 0.7305, 0.3518, 0.0283], ["O", 0.9506, 0.6701, 0.8178], ["La", 0.9705, 0.1237, 0.2738], ["La", 0.4722, 0.4413, 0.1382], ["La", 0.2037, 0.0692, 0.8197], ["O", 0.8057, 0.1749, 0.7593], ["O", 0.9103, 0.8466, 0.0092], ["O", 0.8694, 0.9226, 0.7489], ["O", 0.3883, 0.2453, 0.177], ["O", 0.1089, 0.2438, 0.2016], ["Ca", 0.5877, 0.6506, 0.5867], ["La", 0.5467, 0.4659, 0.4032], ["Ca", 0.3413, 0.8897, 0.6655], ["La", 0.9604, 0.4062, 0.4289], ["O", 0.2764, 0.0221, 0.0085], ["O", 0.9462, 0.7736, 0.5872], ["O", 0.1966, 0.7936, 0.6115], ["La", 0.0466, 0.8298, 0.7295], ["O", 0.1775, 0.5757, 0.5288], ["O", 0.4915, 0.3626, 0.9708], ["O", 0.7591, 0.6181, 0.0343], ["O", 0.2956, 0.7607, 0.0772], ["O", 0.0123, 0.0886, 0.4504], ["Ca", 0.7505, 0.4433, 0.1825], ["Ca", 0.5431, 0.7585, 0.7994], ["Ca", 0.6986, 0.9226, 0.3535], ["La", 0.7246, 0.193, 0.3902], ["O", 0.6268, 0.5681, 0.2494], ["O", 0.9297, 0.5753, 0.492], ["O", 0.0271, 0.0381, 0.1094], ["O", 0.08, 0.0403, 0.6787], ["O", 0.878, 0.2945, 0.2814], ["O", 0.796, 0.0655, 0.2403], ["Ca", 0.6571, 0.059, 0.8723], ["Ca", 0.8468, 0.9583, 0.1177], ["O", 0.4672, 0.5742, 0.7958], ["Ca", 0.7784, 0.847, 0.6054], ["La", 0.267, 0.4331, 0.4697], ["La", 0.6363, 0.4993, 0.9053], ["La", 0.9283, 0.6876, 0.1468], ["O", 0.317, 0.2371, 0.4343], ["O", 0.7449, 0.4279, 0.7813], ["O", 0.2949, 0.4943, 0.085], ["O", 0.7877, 0.1038, 0.992]]}, "run_times": ["r²SCAN and HSE06 on the channel's crystal in our DFT code (8 atoms): 44 s on 16 vCPUs (Intel Xeon).", "melt, quench and vibrations of the glass with PET-MAD, 6 runs (99 atoms): 762 to 4,415 s each on 4 vCPUs (AMD EPYC, Intel Xeon).", "r²SCAN relaxation of the glass in our DFT code, 6 runs (99 atoms): 246 to 858 s each on 16 vCPUs (AMD EPYC, Intel Xeon).", "levels of the glass in our DFT code, once with HSE06 and twice with dielectric-dependent PBE0, 6 runs (99 atoms): 327 to 1,084 s each on 16 vCPUs (AMD EPYC, Intel Xeon).", "melt and quench of the insulator on the channel with PET-MAD, 10 runs (219 atoms): 725 to 1,985 s each on 16 vCPUs (AMD EPYC, Intel Xeon).", "r²SCAN relaxation of the stack in our DFT code, 10 runs (219 atoms): 311 to 862 s each on 16 vCPUs (AMD EPYC, Intel Xeon)."]}